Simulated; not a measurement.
{"formula": "Cs5AcO4", "space_group": "C2/m", "property": "band gap", "method": {"name": "HSE06, without phonons or spin–orbit coupling, but for the values that name the coupling", "program": "dft", "known_error": "In our tests on 150 semiconductors to which it gave 1 to 4 eV, HSE06 missed the measured gap by 0.3 eV on average, and was up to about 1 eV too narrow in ionic ones."}, "notes": ["The change that spin–orbit coupling makes to the gap is from HSE06 made self-consistent with it.", "In our tests on 16 gaps under 4 eV, HSE06 with the coupling was 0.2 eV narrower than measured on average, and it can be 1 eV narrower in an ionic crystal.", "Coordinates of k are in the reciprocal axes of the conventional cell."], "structure": {"cell": {"a": 18.112, "b": 3.939, "c": 8.014, "beta": 103.45}, "sites": [["Cs", "2a", 0, 0, 0], ["Cs", "4i", 0.3348, 0, 0.6573], ["Cs", "4i", 0.3374, 0, 0.1818], ["Ac", "2c", 0, 0, 0.5], ["O", "4i", 0.1446, 0, 0.5727], ["O", "4i", 0.4955, 0, 0.2884]], "relaxed_in": "r²SCAN+rVV10", "starting_structure": "a calculated one from the Alexandria database"}, "values": {"band_gap_eV": 2.23, "gap_type": "indirect", "valence_top_at": "zone-boundary point k = (0.5, 0.5, 0)", "conduction_bottom_at": "Γ", "least_direct_gap_eV": 2.5, "least_direct_gap_at": "Γ", "band_gap_with_spin_orbit_eV": 2.0, "least_direct_gap_with_spin_orbit_eV": 2.36}, "ground_state": {"method": "r²SCAN+rVV10", "program": "dft", "energy_above_hull_meV_per_atom": 17, "band_gap_eV": 1.47, "band_gap_with_spin_orbit_eV": 1.26, "magnetic_order": "none"}, "run_times": {"this_property": ["HSE06 single point with band energies, 2 runs (10 atoms): 13 s (15 k-points, bands at 1 k-point) and 36 s (80 k-points, bands at 4 k-points) on 16 vCPUs (Intel Xeon).", "HSE06+SOC single point with band energies (10 atoms, 15 k-points, bands at 1 k-point): 3.5 min on 32 vCPUs (Intel Xeon).", "Together these used 2.1 vCPU-hours."]}}